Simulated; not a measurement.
{"formula": "TiO2", "space_group": "I4_1/amd", "property": "the electronic and static permittivities, Born charges and optical vibrations at Γ", "method": {"name": "the dielectric response, starting from the crystal as relaxed in r²SCAN0", "program": "our DFT code", "run_in": "r²SCAN0", "as_run": ["Our DFT code calculated the response to a field and the vibrations at Γ by perturbation theory in r²SCAN0, for the relaxed crystal."], "by_quantity": ["birefringence: r²SCAN0, of the electrons alone, at long wavelengths; in size", "refractive index: r²SCAN0, of the electrons alone, at long wavelengths"], "in_general": "Perturbation theory gives the electronic permittivity and, except in most magnets, the Born charges. Where it can't take the ground state's functional, another stands in. Harmonic vibrations give the ions' part. Against measurements, r²SCAN's electronic permittivity was typically 5% off (HSE06's 2%), at worst 31% high or 66% low, and the top frequency 3%. Across 120 crystals, r²SCAN's static permittivity was typically 4% off below 20, and 21% above. Our DFT code gives the electrons' response and force constants. A repeat uses VASP. Our own scripts take slopes where runs give only forces or Berry phases, impose symmetry and sum rules, find the modes, and apply Gonze and Lee's formulas."}, "notes": ["Our DFT code calculated the response to a field and the vibrations at Γ by perturbation theory in r²SCAN0, for the relaxed crystal."], "structure": {"origin_choice": 2, "cell": {"a": 3.75, "c": 9.529}, "sites": [["Ti", "4a", 0, 0.75, 0.125], ["O", "8e", 0, 0.25, 0.0817]], "relaxed_in": "r²SCAN0", "starting_structure": "a measured one from the Crystallography Open Database"}, "values": {"electronic_permittivity": 4.98, "static_permittivity": 36.3, "refractive_index": 2.231, "birefringence": 0.049, "lowest_optical_vibration_at_Γ_in_cm⁻¹": 153, "highest_vibration_at_Γ_without_the_longitudinal_shift_in_cm⁻¹": 658, "highest_vibration_at_Γ_with_the_longitudinal_shift_in_cm⁻¹": 912}, "notes_on_the_results": {"notes": ["Electronic permittivity ε∞, with the ions held: 5.05 in the plane of a and b and 4.83 along c, with a mean of 4.98. Well below the gap and above the vibrations, the mean gives a refractive index of 2.231, and the birefringence is 0.049, with the lower index for a field along c.", "Born charges in e, as means over directions: Ti +5.92, O −2.96 (principal values −5.01, −2.74 and −1.12).", "Static permittivity, with the ions free and the cell held: 43.6 in the plane of a and b and 21.9 along c, with a mean of 36.3. Of the 31.4 that the ions add to the mean, 21.1 comes from the vibration at 265 cm⁻¹ (kinetic energy 62% O and 38% Ti), 5.69 from that at 367 cm⁻¹ (60% O and 40% Ti) and 4.60 from that at 443 cm⁻¹ (98% O). The polar vibrations' mean frequency, weighted by what each adds and taken over inverse squares, is 293 cm⁻¹.", "Optical vibrations at Γ, without the longitudinal shift, in cm⁻¹: 153 (×2), 197 (×2), 265* (×2), 367*, 407, 443* (×2), 532, 547, 579, 658 (×2). Those marked * are infrared-active. The lowest one's kinetic energy is 100% Ti, and the highest one's 100% O. With the field that a long polar wave brings, the highest frequency in any direction is 912 cm⁻¹, and that vibration's kinetic energy is 71% O and 29% Ti."]}, "run_times": {"this_calculation": ["Our DFT code, r²SCAN0 DFPT Γ-point phonons with their ground state (6 atoms, 243 k-points): 4.2 min on 16 vCPUs (Intel Xeon).", "Our DFT code, r²SCAN0 single point (6 atoms, 75 k-points): 12 s on 16 vCPUs (Intel Xeon).", "Our DFT code, r²SCAN0 DFPT permittivity and Born charges with their ground state (6 atoms, 75 k-points): 37 s on 16 vCPUs (AMD EPYC).", "Together these used 81 vCPU-minutes."]}}